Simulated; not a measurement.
{"formula": "VSnSb", "space_group": "Fddd", "property": "magnetic ground state among collinear orders", "method": {"name": "r²SCAN", "program": "dft", "known_error": "On metals of V to Ni other than oxides and halides in our tests, it told rightly whether a magnet has a net moment or is an antiferromagnet in 82 of 96, made strong magnets' net moments 14% too large on average, and gave moments to 13 of 22 that have no magnetic order. Its competing phases and elements may have used any of our builds. Put on one zero, their energies agreed within 0.13 meV per atom in nine of ten, but about one magnetic run in fifty ended in another state."}, "notes": ["The moments are spins alone, and a site's is that within a sphere whose radius is about 0.4 of its atom's shortest bond.", "The values with spin–orbit coupling rest on a further run, with no atom moved and the spins started along c. All the others leave it out.", "r²SCAN puts grey tin, the reference for Sn, about 0.1 eV per atom too far below white tin, the metal (against the real difference in Mehl et al., arXiv:2010.07168). So a metal's formation energy can be about 0.1 eV too high for each Sn atom, as our fit to measured intermetallics also finds, with a wide scatter. That changes its energy above the hull only where elemental Sn is a competing phase.", "Plain r²SCAN's moments in the antiferromagnetic metals that we tested were about right where the measured ones are large, but 1 to 2 μB too high where those are about 2 μB or less. Plain r²SCAN also gives moments, small or large, to many metals that have no magnetic order."], "caution": "Some of these results are doubtful; see the notes after them.", "structure": {"origin_choice": 2, "cell": {"a": 5.372, "b": 9.464, "c": 19.139}, "sites": [["V", "16g", 0.125, 0.125, 0.2513], ["Sn", "16f", 0.125, 0.2912, 0.125], ["Sb", "16g", 0.125, 0.125, 0.5478]], "relaxed_in": "r²SCAN", "starting_structure": "a calculated one from the Open Quantum Materials Database"}, "values": {"magnetic_order": "antiferromagnetic", "kind_of_order_is_decided_in_this_method": true, "net_moment_μB_per_formula_unit": 0.0, "site_moments_μB": {"V": [1.13, -1.13]}, "with_spin_orbit": {"sizes_of_spin_moments_μB": {"V": 1.15}}, "without_it_on_the_same_k_points": {"sizes_of_spin_moments_μB": {"V": 1.14}}, "list_of_orders": [{"order": "the ground state's order (spins opposed in all of the V–V pairs at 2.71 Å and none at 4.80 Å)", "energy_meV_per_magnetic_atom": -3.7}, {"order": "spins opposed in all of the V–V pairs at 2.71 Å and all at 4.80 Å (0.6 to 0.9 μB on V)", "energy_meV_per_magnetic_atom": -3.0}, {"order": "spins opposed in all of the V–V pairs at 2.71 Å and all at 4.80 Å (0.8 μB on V)", "energy_meV_per_magnetic_atom": -2.6}, {"order": "spins opposed in none of the V–V pairs at 2.71 Å and all at 4.80 Å (0.4 μB on V)", "energy_meV_per_magnetic_atom": -1.7}, {"order": "parallel spins (0.2 μB on V)", "energy_meV_per_magnetic_atom": 0}]}, "ground_state": {"method": "r²SCAN", "program": "dft", "energy_above_hull_meV_per_atom": 91}, "notes_on_the_results": {"notes": ["By their coarse meshes of k-points, the list's energies can be several meV off.", "Spins are opposed in all of the V–V pairs at 2.72 Å. The spins form alternating (010) layers, 2.4 Å apart.", "This is the lowest state found from 12 collinear starts. The list's distances and energies, per V, are from rougher runs with fewer k-points, on the structure relaxed from parallel spins. With the two compared states relaxed and with the full k-points, this state lies 10.0 meV per V below parallel spins. The list leaves out the state without moments, which lies at +2.1."]}}